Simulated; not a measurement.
{"formula": "MgNbOsGa", "space_group": "F-43m", "property": "spin–orbit splittings at the band edges", "method": {"name": "r²SCAN with spin–orbit coupling", "program": "dft", "known_error": "In our tests on 11 semiconductors with no atom heavier than tellurium, r²SCAN's split-off energies were typically 5% under the measured ones (in Carrier and Wei, arXiv:cond-mat/0403409), while its gaps are usually too narrow, and its spin splittings have had only one test against measurement (Sakano et al., arXiv:1205.3005)."}, "notes": ["The bands, and so the gap, were made self-consistent with spin–orbit coupling, with no atom moved.", "Coordinates of k are in the reciprocal axes of the conventional cell.", "The remaining notes are on the crystal's structure and ground state.", "In an intermetallic compound, boride, carbide or silicide of a transition metal, the gap in r²SCAN can be too wide as well as too narrow."], "structure": {"cell": {"a": 6.272}, "sites": [["Mg", "4a", 0, 0, 0], ["Nb", "4c", 0.25, 0.25, 0.25], ["Os", "4b", 0.5, 0.5, 0.5], ["Ga", "4d", 0.75, 0.75, 0.75]], "relaxed_in": "r²SCAN", "starting_structure": "a calculated one from the Open Quantum Materials Database"}, "values": {"r²SCAN_gap_without_the_coupling_eV": 0.58, "r²SCAN_gap_with_the_coupling_eV": 0.53, "valence_top_at": "near k = (0.49, 0.49, 0.49)", "conduction_bottom_at": "X", "valence_spin_splitting_meV": 19, "valence_spin_splitting_coefficient_α_eV_Å": 0.4, "conduction_spin_splitting_meV": 0, "conduction_spin_splitting_coefficient_α_eV_Å": 0.06}, "ground_state": {"method": "r²SCAN", "program": "dft", "energy_above_hull_meV_per_atom": 10, "magnetic_order": "none"}, "notes_on_the_results": {"notes": ["Without the coupling, neither edge is a threefold level that lies clear of the other bands, so no split-off energy is given.", "Spins at the valence edge: the band's two branches lie 19 meV apart. The edge lies 0.024 Å⁻¹ from L, where time reversal makes them meet, and 4.1 meV higher than the band there. Near L they part by 2αk, with a linear coefficient α of 0.40 eV Å along [1 1 1] and next to nothing across it. The two branches carry next to no spin.", "Spins at the conduction edge: the band's two branches lie within 1 meV of each other. Near X they part by 2αk, with a linear coefficient α of 0.06 eV Å across [1 0 0] and next to nothing along it. The spins turn the opposite way to k as k goes round the point, in Dresselhaus's pattern. Their component along any one axis makes up at most 50% of their squared length, with each direction of k weighted by its splitting squared. The points that are equivalent to it, or nearly, have other axes, and over them all the share is 33%. Rashba's pattern makes up 0% of the spins' squared length, with the same weights."]}, "run_times": {"this_property": ["r²SCAN+SOC single point with band energies (4 atoms, 6×6×6 k-mesh, with a search for the band edges over many further k-points): 11 s on 4 vCPUs (Intel Xeon)."]}}